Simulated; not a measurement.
{"formula": "Mg2Pd2Ga3", "space_group": "C2/m", "property": "Bader charges", "method": {"name": "r²SCAN, with Bader's analysis of the density", "program": "our DFT code", "known_error": "In our tests on over 100 crystals, our DFT code's and VASP's mean charges of an element differed by 0.01 e in the median, and by about 0.3 e at most, in perchlorates, where our DFT code's match a calculation with all the electrons."}, "notes": ["Sites are numbered by element in the order of the structure's list, and are given only where an element's atoms differ by 0.05 e or more.", "A Bader charge is not an oxidation state: in a salt it's usually smaller, and in an alloy it also counts how the atoms share the space.", "Our own script averages the atoms' charges, and gives any maximum of the density on a bond between two like atoms of a non-metal or metalloid to those atoms.", "Electrons between the atoms, as in an electride, count as an atom's unless the density has a maximum there."], "structure": {"cell": {"a": 9.308, "b": 4.095, "c": 6.669, "beta": 110.9}, "sites": [["Mg", "4i", 0.3441, 0, 0.2103], ["Pd", "4i", 0.369, 0, 0.7973], ["Ga", "2a", 0, 0, 0], ["Ga", "4i", 0.1304, 0, 0.4559]], "relaxed_in": "r²SCAN", "starting_structure": "a calculated one from the Alexandria database"}, "values": {"mean_charges_e": {"Mg": 1.58, "Pd": -1.5, "Ga": -0.05}, "charges_of_unlike_sites_e": {"Ga1": 0.08, "Ga2": -0.12}, "mean_basin_volumes_Å3": {"Mg": 6.5, "Pd": 25.0, "Ga": 18.5}}, "ground_state": {"method": "r²SCAN", "program": "our DFT code", "energy_above_hull_meV_per_atom": 0, "magnetic_order": "none"}, "run_times": {"this_property": ["Our DFT code, r²SCAN single point with Bader charges (7 atoms, 800 k-points): 12 s on 16 vCPUs (AMD EPYC)."]}}